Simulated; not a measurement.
{"formula": "Cu2TiS3", "space_group": "C2/m", "property": "relaxed structure and formation energy", "method": {"name": "r²SCAN", "program": "dft", "known_error": "On compounds other than oxides and halides in our tests, it missed measured formation enthalpies by 0.06 eV per atom and volumes by 1.6% on average. Its competing phases and elements may have used any of our builds. Put on one zero, their energies agreed within 0.13 meV per atom in nine of ten, but about one magnetic run in fifty ended in another state."}, "notes": ["A learned potential took the relaxation's first steps, and DFT finished it. No distortion of lower symmetry was looked for, except any that an order of spins or orbitals brings, so the crystal may be unstable against one.", "The hull is built from a list of measured and predicted phases of these elements, in the same method. Most of those were relaxed by a learned potential and then loosely by DFT, which in a few left the potential's cell as it was.", "In our tests the cohesive energies of 22 transition metals missed by 0.4 eV per atom on average, and a compound carries its elements' errors in proportion.", "A label such as Cu1 counts that element's sites, in the structure's order.", "The formation energy is relative to fcc Cu, ω-Ti (lower in r²SCAN than its usual form) and orthorhombic S₈.", "Our list of phases has no other structure of this formula, so none was compared.", "r²SCAN puts Cu's and Ag's filled d levels too high, so such a compound's gap is typically 0.6 to 1.1 eV too narrow, and can close."], "caution": "Some of these results are doubtful; see the notes after them.", "values": {"formation_energy_eV_per_atom": -0.906, "energy_above_hull_meV_per_atom": 20, "cohesive_energy_eV_per_atom": 4.46, "band_gap_eV": 0.41, "gap_is_direct": false, "least_direct_gap_eV": 0.51, "density_g_per_cm3": 4.38, "volume_Å3_per_atom": 17.12, "magnetic_order": "none", "dimensions_of_bonding": 3, "is_polar": false, "nearest_neighbours_Å": {"Cu–S": 2.25, "Ti–S": 2.31}, "neighbours": {"Cu1": "4 S (2 at 2.25 and 2 at 2.32 Å), 1 Cu at 2.56 Å and 2 Ti at 2.82 Å [CuS₄ tetrahedron, angles 107 to 113°]", "Cu2": "4 S (1 at 2.25, 1 at 2.27 and 2 at 2.49 Å), 2 Cu at 2.47 Å and 1 Ti at 2.69 Å [CuS₄, with angles of 93, 97, 118 and 128°]", "Ti": "6 S at 2.31 to 2.66 Å and 3 Cu (1 at 2.69 and 2 at 2.82 Å) [TiS₆ octahedron, uneven bonds, angles 77 to 103°]", "S1": "2 Cu at 2.32 Å and 2 Ti at 2.40 Å", "S2": "3 Cu (1 at 2.27 and 2 at 2.49 Å) and 3 Ti (2 at 2.62 and 1 at 2.66 Å)", "S3": "3 Cu at 2.25 Å and 1 Ti at 2.31 Å"}, "shortest_distances_of_other_pairs_Å": {"Ti–Ti": 3.6}, "lowest_mixture_of_other_formulas": [{"formula": "Cu4TiS4", "space_group": "I-42m", "share_of_atoms": 0.5, "formation_energy_eV_per_atom": -0.729, "structure_is_from": "the Materials Project"}, {"formula": "CuTi2S4", "space_group": "Fd-3m", "share_of_atoms": 0.389, "formation_energy_eV_per_atom": -1.359, "structure_is_from": "the Materials Project"}, {"formula": "CuS", "space_group": "R-3m", "share_of_atoms": 0.111, "formation_energy_eV_per_atom": -0.293, "structure_is_from": "our own calculations"}], "energy_above_that_mixture_meV_per_atom": 20}, "structure": {"cell": {"a": 17.871, "b": 3.605, "c": 6.39, "beta": 93.38}, "sites": [["Cu", "4i", 0.0383, 0, 0.1761], ["Cu", "4i", 0.2952, 0, 0.5455], ["Ti", "4i", 0.3513, 0, 0.946], ["S", "4i", 0.0917, 0, 0.8541], ["S", "4i", 0.2424, 0, 0.2132], ["S", "4i", 0.4179, 0, 0.6464]], "relaxed_in": "r²SCAN", "before_relaxation": {"source": "a calculated one from the Alexandria database", "space_group": "C2/m", "cell": {"a": 17.951, "b": 3.619, "c": 6.445, "beta": 93.48}, "sites": [["Cu", "4i", 0.0388, 0, 0.1751], ["Cu", "4i", 0.2958, 0, 0.5438], ["Ti", "4i", 0.3514, 0, 0.9436], ["S", "4i", 0.0922, 0, 0.8552], ["S", "4i", 0.2425, 0, 0.2115], ["S", "4i", 0.4183, 0, 0.645]]}}, "notes_on_the_results": {"notes": ["With a gap as narrow as this crystal's, r²SCAN can put the wrong valley lowest, as it does in Ge.", "Through its 4 S, Cu1 shares edges with 1 Cu and 2 Ti, and corners with 4 Cu (Cu–S–Cu 107 to 117°) and 2 Ti. Through its 4 S, Cu2 shares a face with 1 Ti, edges with 2 Cu, and corners with 4 Cu (Cu–S–Cu 93 to 117°) and 7 Ti. Through its 6 S, Ti shares a face with 1 Cu, edges with 2 Cu and 4 Ti, and corners with 9 Cu.", "The CuS in the mixture lies 8 meV per atom below a measured form, which is in space group P6_3/mmc (COD 9009723).", "The relaxed crystal is itself among the listed phases, one built by analogy with a form of Cu₂TiTe₃.", "No moments survive from a start with parallel spins.", "The band gap is indirect, from a point near k = (0, 0.14, 0) to the zone-boundary point k = (0, 0, 0.5). The least direct gap lies at the zone-boundary point k = (0, 0, 0.5). Here k is in the reciprocal axes of the conventional cell."]}, "run_times": {"relaxation_and_ground_state": ["The learned potential PET-MAD, first guess at the structure, which DFT may not use (12 atoms): 15 s on 4 vCPUs (AMD EPYC).", "r²SCAN single point, 3 runs (12 atoms): from 16 s to 20 s (both of those: 200 k-points) on 4 vCPUs (AMD EPYC), summing to 54 s.", "r²SCAN relaxation (12 atoms, 135 k-points, 6 steps): 13 s on 16 vCPUs (Intel Xeon).", "r²SCAN single point with band energies (12 atoms, 135 k-points, bands at 182 k-points): 13 s on 16 vCPUs (AMD EPYC).", "r²SCAN single point with band energies (12 atoms, 135 k-points, bands at 25 k-points): 14 s on 4 vCPUs (AMD EPYC).", "Together these used 12 vCPU-minutes."]}}